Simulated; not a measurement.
{"formula": "Ti6SnN", "space_group": "R-3m", "property": "electric field gradients and quadrupole couplings", "method": {"name": "r²SCAN", "program": "dft", "known_error": "In our tests on 74 crystals, 83 quadrupole couplings of various elements lay typically 10% from the measured ones, and within 25% four times in five, though small ones can be far off."}, "notes": ["The gradients are for atoms at rest. Vzz is the tensor's principal value of largest size. A coupling is the size of eQVzz/h, for the isotope's tabulated quadrupole moment Q (Stone, IAEA, INDC(NDS)-0833, 2021).", "Spin–orbit coupling is left out, which can move the gradients at and beside Sn. In our tests it moved some heavy elements' by next to nothing, and Bi's in Bi₂Se₃ by over half."], "caution": "Some of these results are doubtful; see the notes after them.", "values": {"sites": {"Ti": {"Vzz_1e21_V_per_m2": -4.38, "asymmetry": 0.66, "isotope": "49Ti", "quadrupole_coupling_size_MHz": 26.2, "highest_NQR_line_MHz": 5.35}, "Sn": {"Vzz_1e21_V_per_m2": 8.34, "asymmetry": 0.0}, "N": {"Vzz_1e21_V_per_m2": 0.67, "asymmetry": 0.0, "Vzz_axis": "along c", "isotope": "14N", "quadrupole_coupling_size_MHz": 0.332, "highest_NQR_line_MHz": 0.249}}}, "structure": {"cell": {"a": 8.018, "c": 6.933}, "sites": [["Ti", "18h", 0.128, 0.872, 0.6495], ["Sn", "3a", 0, 0, 0], ["N", "3b", 0, 0, 0.5]], "relaxed_in": "r²SCAN", "starting_structure": "a calculated one from the Alexandria database"}, "ground_state": {"method": "r²SCAN", "program": "dft", "energy_above_hull_meV_per_atom": 66, "magnetic_order": "none"}, "notes_on_the_results": {"notes": ["By Löwdin's projections, N's p orbital along the axis of Vzz holds 1.42 electrons, and the two across it 1.43 each on average. These counts move charge from anions to cations, so they compare only between sites with like neighbours, and to about 0.03 electron. In our tests an imbalance of under 0.2 electron followed the gradient poorly.", "At Ti and Sn, a coarser mesh of k-points may change the gradient by up to a quarter, or by 0.04 × 10²¹ V/m² where it is small."]}, "run_times": {"this_property": ["r²SCAN single point with electric field gradients (8 atoms, 3,200 k-points): 12 s on 16 vCPUs (AMD EPYC).", "r²SCAN single point with electric field gradients (8 atoms, 1,408 k-points): 13 s on 4 vCPUs (AMD EPYC).", "r²SCAN single point (8 atoms, 800 k-points): 13 s on 4 vCPUs (AMD EPYC).", "Together these used 4.9 vCPU-minutes."]}}